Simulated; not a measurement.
{"formula": "ZnCo2O4", "space_group": "Fd-3m", "property": "the gap in a hybrid made for molecules, with unscreened exchange at long range", "method": {"name": "a long-range corrected hybrid, starting from the crystal as relaxed in r²SCAN+U (U = 2.3 eV on Co)", "program": "dft", "settings": {"hybrid": "CAM-B3LYP"}, "run_in": "CAM-B3LYP", "as_run": ["The DFT code calculated the crystal as relaxed in r²SCAN+U, with no atom moved, in CAM-B3LYP, which has 19% exact exchange at short range and 65% at long range, with parameters fitted to molecules."], "in_general": "CAM-B3LYP (Yanai et al., 2004) and LC-ωPBE (Vydrov and Scuseria, 2006) lack a crystal's screening. Spin–orbit coupling and zero-point motion are left out. Allowing for those, in our tests CAM-B3LYP's gaps were 1 to 3 eV too wide in semiconductors and main-group oxides, and LC-ωPBE's 4 to 5, reaching 5 and 7 with partly filled d shells. CAM-B3LYP was within about 1 eV in alkali halides and alkaline-earth fluorides. The DFT code gives the levels and the moments. Our own scripts find the band edges, taking levels between the k-mesh's points from a like hybrid of shorter range.", "caveats": ["If this gap lies between the filled and the empty d levels of Co, a hybrid may overstate it, since in pyrite HSE06 sets such levels over 1 eV farther apart than GW does (Zhang and Jiang, 2021, Front. Chem. 9, 747972)."]}, "structure": {"origin_choice": 2, "cell": {"a": 8.068}, "sites": [["Zn", "8a", 0.125, 0.125, 0.125], ["Co", "16d", 0.5, 0.5, 0.5], ["O", "32e", 0.2638, 0.2638, 0.2638]], "relaxed_in": "r²SCAN+U (U = 2.3 eV on Co)", "starting_structure": "a calculated one from the Materials Project"}, "values": {"band_gap_by_CAM-B3LYP_in_eV": 7.32}, "notes_on_the_results": {"notes": ["The DFT code calculated the crystal as relaxed in r²SCAN+U, with no atom moved, in CAM-B3LYP, which has 19% exact exchange at short range and 65% at long range, with parameters fitted to molecules.", "Band gap (CAM-B3LYP): 7.32 eV, indirect, from a point near k = (0.68, 0.68, 0) to X. The least direct gap is 7.45 eV, at a point near k = (0.89, 0, 0). If this gap lies between the filled and the empty d levels of Co, a hybrid may overstate it, since in pyrite HSE06 sets such levels over 1 eV farther apart than GW does (Zhang and Jiang, 2021, Front. Chem. 9, 747972). r²SCAN+U's own gap is 2.62 eV, and its least direct gap is 2.69 eV. Here k is in the reciprocal axes of the conventional cell."]}, "run_times": {"this_calculation": ["CAM-B3LYP single point (14 atoms, 4×4×4 k-mesh): 19 s on 16 vCPUs (Intel Xeon).", "The DFT code, double-range-separated hybrid single point with band energies (14 atoms, 4×4×4 k-mesh, bands at 2 k-points): 21 s on 16 vCPUs (AMD EPYC).", "Together these used 11 vCPU-minutes."]}}